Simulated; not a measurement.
{"formula": "Sc2GeSe4", "space_group": "Fd-3m", "property": "point defect", "of": {"defect": "Ge on Se's site"}, "method": {"name": "HSE06 supercell at one k-point, with the atoms held where r²SCAN+rVV10 left them after a search in PBEsol, and corrected for its size", "program": "VASP 6.6.1, with our DFT code for the band gap and the permittivities, our DFT code for the step to the valence-band top, and pydefect 0.10.1 for the correction", "known_error": "This sort of defect wasn't checked systematically, but donors' levels deeper than 0.1 eV were 0.3 eV from measured ones on average, and anion vacancies' 0.5 eV. Any check of this hybrid's levels against measurement, here or in the notes, used r²SCAN's step from the supercell's highest filled level to the valence-band top. None was repeated with the hybrid's own step, which is used here. That step is calculated in our DFT code, and is taken to be the same in VASP."}, "notes": ["Charges from +2 to −2 were calculated, in a supercell of 56 atoms whose images lie 11.3 Å apart. There, at one mean-value k-point, away from Γ, VASP relaxed 18 defect structures with PBEsol, and then, with r²SCAN+rVV10, the best at each charge that the defect held. A relaxation stops, often at its first step in the second functional, once it is predicted to gain under 4 meV more in the first or 8 meV in the second, and that gain is counted. One that runs out of steps may have up to 50 meV left. The size correction (after Kumagai and Oba) uses a static permittivity of 21.", "Only the nearest neighbours are listed, so longer bonds may be left out."], "caution": "Some of these results are doubtful; see the notes after them.", "values": {"host_band_gap_eV": 1.25, "stable_charges": [1, 0, -1, -2], "transition_levels": [{"charges": "+1/0", "above_valence_band_eV": 0.22, "below_conduction_band_eV": 1.03}, {"charges": "0/-1", "above_valence_band_eV": 0.67, "below_conduction_band_eV": 0.57}, {"charges": "-1/-2", "above_valence_band_eV": 0.81, "below_conduction_band_eV": 0.44}]}, "structure": {"origin_choice": 2, "cell": {"a": 11.253}, "sites": [["Sc", "16c", 0, 0, 0], ["Ge", "8b", 0.375, 0.375, 0.375], ["Se", "32e", 0.2402, 0.2402, 0.2402]], "relaxed_in": "r²SCAN+rVV10", "starting_structure": "a calculated one from the Open Quantum Materials Database"}, "ground_state": {"method": "r²SCAN+rVV10", "program": "our DFT code", "energy_above_hull_meV_per_atom": 88, "magnetic_order": "none"}, "notes_on_the_results": {"notes": ["VASP then ran HSE06 on five of the defect's structures and on the perfect cell, with the atoms held. Those are the states that were stable in r²SCAN or might become so, and the hybrid hasn't tested any other charge. The valence-band top is the perfect cell's highest level, moved by HSE06's own step from its k-point to the true top, and the gap of 1.2 eV is HSE06's by our DFT code. The step from the perfect cell's highest filled level to the valence-band top is 0.24 eV, by two HSE06 runs in our DFT code on r²SCAN+rVV10's structures: the perfect supercell at its one k-point, and the crystal's own cell on a k-mesh. Having only one k-point shifts that level, usually downwards through the exact exchange, and counting the step from it cancels that error.", "As the Fermi level rises through the gap, the defect's charge goes from +1 to 0, then −1, then −2. (+1/0) lies 0.22 eV above the valence-band top and 1.03 eV below the conduction-band bottom. (0/−1) lies 0.67 eV above the valence-band top and 0.57 eV below the conduction-band bottom. (−1/−2) lies 0.81 eV above the valence-band top and 0.44 eV below the conduction-band bottom.", "Counting from the valence-band top, the study from r²SCAN+rVV10's energies, in the same gap, has (+1/0) at 0.08 eV; (0/−1) at 0.51 eV; (−1/−2) at 0.66 eV.", "At a charge of −2, it has 1 Ge at 2.38 Å and 3 Sc at 2.66 Å, where Se had 1 Ge at 2.63 Å and 3 Sc at 2.71 Å. At a charge of −1, with one unpaired electron and 37% of the atoms' spin on two Ge, it has 1 Ge at 2.35 Å and 3 Sc at 2.69 Å, where Se had 1 Ge at 2.63 Å and 3 Sc at 2.71 Å. At a charge of 0, it has 1 Ge at 2.34 Å and 3 Sc at 2.71 Å, where Se had 1 Ge at 2.63 Å and 3 Sc at 2.71 Å. At a charge of +1, with one unpaired electron and 53% of the atoms' spin on one Ge, it has 1 Ge at 2.42 Å and 3 Sc at 2.75 to 2.85 Å, where Se had 1 Ge at 2.63 Å and 3 Sc at 2.71 Å.", "The charge −1 is stable by only 0.07 eV, which is within this method's error, so it may not be stable at all.", "The remaining notes are on the crystal's structure and ground state.", "Another structure of this formula, one built by analogy in space group Pnma, lies 16 meV per atom below the crystal.", "At its size, the gap in r²SCAN+rVV10 is typically 20 to 40% too narrow, by our tests, and can be under half the real one."]}, "run_times": {"this_property": ["Our DFT code, r²SCAN single point, 2 runs (14 atoms): 8 s (3×3×3 k-mesh) and 10 s (5×5×5 k-mesh) on 4 vCPUs (AMD EPYC).", "Our DFT code, r²SCAN single point with band energies, 3 runs (14 atoms, 4×4×4 k-mesh): from 12 s (bands at 15 k-points) to 16 s (bands at 33 k-points) on 4 vCPUs (AMD EPYC), summing to 42 s.", "Our DFT code, HSE06 single point with band energies (14 atoms, 4×4×4 k-mesh, bands at 2 k-points): 1.9 min on 16 vCPUs (AMD EPYC).", "Our DFT code, r²SCAN single point with band energies (14 atoms, 4×4×4 k-mesh, bands at 4 k-points): 9 s on 4 vCPUs (AMD EPYC).", "Our DFT code, r²SCAN DFPT Γ-point phonons, permittivity and Born charges with their ground state (14 atoms, 4×4×4 k-mesh, 6×6×6 k-mesh for the density and further k-points of its own for the field's response): 73 s on 16 vCPUs (AMD EPYC).", "pydefect, finite-size charge corrections, 24 runs: 2 to 4 s each on 4 vCPUs, summing to 66 s.", "Our DFT code, HSE06 single point of the perfect supercell for the step to the valence-band top (56 atoms, 1 k-point): 53 s on 16 vCPUs (Intel Xeon).", "Our DFT code, HSE06 single point with band edges for the step to the valence-band top (14 atoms, 80 k-points): 3.1 min on 16 vCPUs (Intel Xeon).", "Its runs, timed or not, include those on the perfect crystal, and the semilocal search for the defect's structures."]}}